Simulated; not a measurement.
{"formula": "HfMnGe", "space_group": "P-62m", "property": "magnetic ground state among collinear orders", "method": {"name": "r²SCAN", "program": "dft", "known_error": "On metals of V to Ni other than oxides and halides in our tests, it told rightly whether a magnet has a net moment or is an antiferromagnet in 82 of 96, made strong magnets' net moments 14% too large on average, and gave moments to 13 of 22 that have no magnetic order."}, "notes": ["The moments are spins alone, and a site's is that within a sphere whose radius is about 0.4 of its atom's shortest bond.", "A label such as Ge1 counts that element's sites, in the structure's order.", "The values with spin–orbit coupling rest on a further run, with no atom moved and the spins started along c. All the others leave it out.", "Moments that are too large can reverse the polarisation's sign, as they do in iron.", "In our tests r²SCAN made most magnetic metals' net moments too large, a few by over half. A weak moment can be several times too large, and even a large one may not be real.", "r²SCAN's large moments on Mn made several metals' volumes over 5% too large in our tests."], "caution": "Some of these results are doubtful; see the notes after them.", "structure": {"cell": {"a": 6.756, "c": 3.771}, "sites": [["Hf", "3f", 0.4121, 0, 0], ["Mn", "3g", 0.7521, 0, 0.5], ["Ge", "1a", 0, 0, 0], ["Ge", "2d", "1/3", "2/3", 0.5]], "relaxed_in": "r²SCAN", "starting_structure": "a calculated one from the Materials Project"}, "values": {"magnetic_order": "ferromagnetic", "kind_of_order_is_decided_in_this_method": true, "net_moment_μB_per_formula_unit": 2.81, "magnetisation_T": 0.66, "site_moments_μB": {"Hf": -0.31, "Mn": 3.35, "Ge1": -0.07}, "spin_polarisation_at_fermi_level_percent": -2, "with_spin_orbit": {"sizes_of_spin_moments_μB": {"Hf": 0.3, "Mn": 3.34}, "net_spin_moment_μB_per_formula_unit": 2.82}, "without_it_on_the_same_k_points": {"sizes_of_spin_moments_μB": {"Hf": 0.3, "Mn": 3.35}, "net_spin_moment_μB_per_formula_unit": 2.82}, "list_of_orders": [{"order": "parallel spins", "energy_meV_per_magnetic_atom": 0}, {"order": "spins opposed in none of the Mn–Mn pairs at 2.90 Å, none at 3.77 Å and 2/3 at 4.48 Å", "energy_meV_per_magnetic_atom": 89}, {"order": "spins opposed in none of the Mn–Mn pairs at 2.90 Å, half at 3.77 Å and none at 4.48 Å", "energy_meV_per_magnetic_atom": 108}, {"order": "spins opposed in 2/3 of the Mn–Mn pairs at 2.90 Å, none at 3.77 Å and 1/3 at 4.48 Å", "energy_meV_per_magnetic_atom": 150}]}, "ground_state": {"method": "r²SCAN", "program": "dft", "energy_above_hull_meV_per_atom": 0}, "notes_on_the_results": {"notes": ["By their coarse meshes of k-points, the list's energies can be several meV off.", "The polarisation is averaged over about 0.1 eV, and is negative since it favours the minority spin.", "The opposed moments on Hf are too small to count in the order's name, and over 0.5 μB they would make it ferrimagnetic.", "This is the lowest state found from 11 collinear starts. The list's distances and energies, per Mn, are from rougher runs with fewer k-points, on the structure relaxed from parallel spins. With the two compared states relaxed and with the full k-points, the best other state lies 84 meV per Mn higher. The list leaves out further states, from +161 up."]}}